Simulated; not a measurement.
{"formula": "NiMnSe4", "space_group": "P2/m", "property": "relaxed structure and formation energy", "method": {"name": "r²SCAN+rVV10", "program": "dft", "known_error": "On layered crystals in our tests, it missed measured formation enthalpies by 0.08 eV per atom and volumes by 1.9% on average. Its competing phases and elements may have used any of our builds. Put on one zero, their energies agreed within 0.13 meV per atom in nine of ten, but about one magnetic run in fifty ended in another state."}, "notes": ["A learned potential took the relaxation's first steps, and DFT finished it. No distortion of lower symmetry was looked for, except any that an order of spins or orbitals brings, so the crystal may be unstable against one.", "The hull is built from a list of measured and predicted phases of these elements, in the same method. Most of those were relaxed by a learned potential and then loosely by DFT, which in a few left the potential's cell as it was.", "In our tests the cohesive energies of 22 transition metals missed by 0.4 eV per atom on average, and a compound carries its elements' errors in proportion.", "The states at the Fermi level are averaged over about 0.1 eV.", "A label such as Se1 counts that element's sites, in the structure's order.", "Our list of phases has no other structure of this formula, so none was compared.", "Without a U, r²SCAN+rVV10 can turn an insulating sulfide or selenide with moments into a metal, as r²SCAN did GaV₄S₈ in our tests, though most such metals had no gap in HSE06 either.", "r²SCAN+rVV10 can give a metal moments that are too large, or that the real one lacks, and can choose the wrong order."], "values": {"formation_energy_eV_per_atom": -0.474, "energy_above_hull_meV_per_atom": 42, "cohesive_energy_eV_per_atom": 3.67, "band_gap_eV": 0.0, "states_at_fermi_level_per_eV_per_atom": 0.33, "unenhanced_sommerfeld_coefficient_mJ_per_K2_per_mol_of_atoms": 0.78, "density_g_per_cm3": 5.85, "volume_Å3_per_atom": 20.3, "magnetic_order": "antiferromagnetic", "kind_of_order_is_decided_in_this_method": true, "net_moment_μB_per_formula_unit": 0.0, "dimensions_of_bonding": 2, "is_polar": false, "nearest_neighbours_Å": {"Ni–Se": 2.39, "Mn–Se": 2.45}, "neighbours": {"Ni": "6 Se (4 at 2.39 and 2 at 2.41 Å) [NiSe₆ octahedron, angles 85 to 95°]", "Mn": "6 Se (2 at 2.45 and 4 at 2.46 Å) [MnSe₆ octahedron, angles 86 to 94°]", "Se1": "1 Ni at 2.41 Å and 2 Mn at 2.46 Å", "Se2": "2 Ni at 2.39 Å and 1 Mn at 2.45 Å"}, "shortest_distances_of_other_pairs_Å": {"Ni–Mn": 3.51, "Ni–Ni": 3.52, "Mn–Mn": 3.52}, "lowest_mixture_of_other_formulas": [{"formula": "MnSe2", "space_group": "P-3m1", "share_of_atoms": 0.5, "formation_energy_eV_per_atom": -0.685, "structure_is_by_analogy": true}, {"formula": "NiSe2", "space_group": "Pa-3", "share_of_atoms": 0.5, "formation_energy_eV_per_atom": -0.346, "structure_is_from": "the Materials Project"}], "energy_above_that_mixture_meV_per_atom": 42}, "structure": {"cell": {"a": 6.062, "b": 3.52, "c": 6.061, "beta": 109.63}, "sites": [["Ni", "1a", 0, 0, 0], ["Mn", "1e", 0.5, 0.5, 0], ["Se", "2m", 0.2478, 0, 0.7624], ["Se", "2n", 0.2355, 0.5, 0.2291]], "relaxed_in": "r²SCAN+rVV10", "before_relaxation": {"source": "a calculated one from the Alexandria database", "space_group": "P2/m", "cell": {"a": 6.106, "b": 3.529, "c": 6.283, "beta": 108.74}, "sites": [["Ni", "1a", 0, 0, 0], ["Mn", "1e", 0.5, 0.5, 0], ["Se", "2m", 0.2518, 0, 0.7709], ["Se", "2n", 0.2359, 0.5, 0.2204]]}}, "notes_on_the_results": {"notes": ["Through its 6 Se, Ni shares edges with 2 Ni and 4 Mn. Through its 6 Se, Mn shares edges with 4 Ni and 2 Mn.", "The strongest bonds, judged by their lengths, form layers, and the shortest contact between those is Se–Se at 3.57 Å.", "The formation energy is relative to ferromagnetic fcc Ni, antiferromagnetic δ-Mn (lower in r²SCAN+rVV10 than its usual form) and trigonal Se.", "The MnSe₂ in the mixture lies 50 meV per atom below a measured form, which is in space group Pa-3 (COD 1010097)."]}, "run_times": {"relaxation_and_ground_state": ["The learned potential PET-OMat, first guess at the structure, which DFT may not use (6 atoms): 10 s on 4 vCPUs (AMD EPYC).", "r²SCAN+rVV10 single point (6 atoms, 80 k-points, spin-polarised): 14 s on 4 vCPUs (AMD EPYC).", "r²SCAN+rVV10 single point, 16 runs (spin-polarised, light settings): from 8 s (6 atoms, 420 k-points) to 42 s (24 atoms, 108 k-points) on 16 vCPUs (AMD EPYC), summing to 4.2 min.", "r²SCAN+rVV10 relaxation, 4 runs (spin-polarised): from 21 s (6 atoms, 300 k-points, 8 steps) to 56 s (12 atoms, 336 k-points, 5 steps) on 16 vCPUs (AMD EPYC), summing to 2.3 min.", "r²SCAN+rVV10 single point with band energies (12 atoms, 336 k-points, bands at 270 k-points, spin-polarised): 54 s on 16 vCPUs (AMD EPYC).", "Together these used 2.0 vCPU-hours."]}}